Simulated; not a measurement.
{"material": "A free film of tetragonal (P4₂/nmc) HfO2 with (112) faces, 8 layers of cations thick, at its crystal's own lattice, with 3 × (NH3 taken up) on each face of the cell", "series": ["A free film of tetragonal (P4₂/nmc) HfO2 with (112) faces, 8 layers of cations thick, at its crystal's own lattice, with both faces ended alike. What changes is the ending.", "A free film of HfO2 with faces that come from the fluorite cube's {110}, 8 layers of cations thick, at its crystal's own lattice, with 3 × (NH3 taken up) on each face of the cell. What changes is the phase and its face.", "A free film of tetragonal (P4₂/nmc) HfO2 with (112) faces, 8 layers of cations thick, at its crystal's own lattice, with n × (NH3 taken up) on each face of the cell. What changes is the number n.", "A free film of a compound in the phase tetragonal (P4₂/nmc) with (112) faces, 8 layers of cations thick, at its crystal's own lattice, with 3 × (NH3 taken up) on each face of the cell. What changes is the compound."], "method": "Plane-wave PAW DFT in VASP 6.6.1, with static nuclei and a 600 eV cutoff, on a neutral periodic film of Hf16O32H18N6 with 14 Å of vacuum and a dipole correction. It was cut from the crystal's r²SCAN+rVV10 structure (indexed on a cell of 3.565, 3.565 and 5.157 Å at 90.0°, 90.0° and 90.0°), with a face of 5.042 × 7.212 Å at 90.0°. Energies are on a 2×1 k-mesh that is shifted off Γ. Levels are on a 2×2 one with Γ, which can miss a band's edge, and so are HSE06's energies, as differences from r²SCAN+rVV10's. One-shot HSE06 is HSE06's energy and levels on r²SCAN+rVV10's orbitals, without self-consistency. There is no vibrational energy, substrate or electrode. The learned potential PET-MAD, with an electrostatic term of ours, relaxed 924 arrangements of a face on 1 cut of the crystal, with the inside held, and then 71 whole films. It also relaxed 7 starts made from the forms that like films take at another thickness or strain, in a smaller cell or in a like compound. This film comes from such a start. With steps from PET-MAD, r²SCAN+rVV10 relaxed 9 structures, and this is the lowest. The others ended +0.09, +0.09, +0.17, +0.21, +0.21, +0.34, +0.77 and +1.32 eV from it. One that only DFT keeps may have little or no barrier against leaving its phase. No larger cell was searched, and no other phase unless this film or a like one fell into it. Every atom was free, with no symmetry. The other functionals' values are single points on that structure and on its crystal's. By our own marks, a film keeps its phase if at most a twentieth of its middle layers' bonds break, as few are new, and as vectors they lie within 0.3 Å of the crystal's on average, and keep 40% of the differences between their lengths. A bond that moves by over 1.2 Å counts as broken.", "known_errors": ["r²SCAN+rVV10's adsorption energies of water, with no vibrations, against 10 heats measured on oxides' powders: 39% off on average (our mark is 25%), and 10 are too large in size; the changes between them are 59% off (mark 50%), and 26 of 33 go the right way. This missed our marks.", "r²SCAN+rVV10's adsorption energies of water and ammonia, with no vibrations, against 6 from thermal desorption off single faces of TiO2 and MgO: 24% off on average (our mark is 25%), and 5 are too large in size; the changes between them are 40% off (mark 50%), and 6 of 6 go the right way. This met our marks.", "r²SCAN+rVV10's surface energies with water, against 7 measured on powders: 62% off on average (our mark is 25%), and 0 are too large in size; the changes between them are 92% off (mark 50%), and 13 of 17 go the right way. This missed our marks.", "The crystals' ionisation energies in HSE06, one-shot or self-consistent, against 9 from photoemission on oxides and GaN: 7% off on average (our mark is 10%), and 3 are too large in size; the changes between them are 71% off (mark 50%), and 24 of 27 go the right way. This missed our marks.", "A search with twice the effort, from another seed, found a lower form, by over 0.02 J/m², in 3 of 34 films with an ending or moved ions that keep their phase. The largest gain was 0.09 J/m², or 8% of their mean surface energy.", "The records give the forms so found, but a film with no such start may have missed as much.", "With hydrogen on the faces, the levels depend on which of several nearly tied arrangements is lowest. In 33 of our first 94 watered films with several forms, those within 0.1 eV of each other differed by over 0.5 eV in the vacuum's step, and by up to 1.9 eV, or 30% of an ionisation energy.", "In PBEsol, Quantum ESPRESSO's energies for each area differ from VASP's by 1.1% on average, in 82 of our bare films.", "On average over the 348 of our bare HfO2 films that had both, one-shot HSE06 differs from self-consistent HSE06 by 0.3% in the energy for each area, +0.05 eV (+0.6%) in the ionisation energy and +0.13 eV (+2.5%) in the gap.", "Another code, our DFT code, with its own PAW files, puts the polar, antipolar and tetragonal crystals' r²SCAN+rVV10 energies over the monoclinic's within 2.1 meV per cation of VASP's, and within 3.5%."], "doubts": ["Some of these results are doubtful; see the notes after them."], "thickness_at_the_crystal's_density_nm": 1.44, "r²SCAN+rVV10_phase": "Of the 96 bonds that its middle has as cut, it has broken 12, and it has made 0 new. As vectors they lie 0.55 Å from the crystal's, and have 123% of the differences between their lengths. The coordination there is 6.8. So it has left its phase, as it was cut. Of the compound's crystals that we calculated, each turned and strained to fit, the nearest to its middle is polar orthorhombic (Pca2₁), with the atoms a root-mean-square 0.06 Å off, and the next is rhombohedral (R3), at 0.29 Å.", "energies": {"about": "The film's energy over that of its crystal and the gases, for the area of its two faces, so it's their mean. The cell takes up 6 NH3, as free molecules at 0 K.", "excess_energy_J_per_m2": {"r²SCAN+rVV10": 0.045, "r²SCAN": 0.0, "PBEsol": -0.066, "LDA": -0.272, "one-shot HSE06": 0.04}, "the_compound's_usual_phase": "monoclinic (P2₁/c)", "the_film's_energy_over_that_phase's_crystal_and_the_gases_meV_per_cation": {"r²SCAN+rVV10": 140.6, "r²SCAN": 147.4, "PBEsol": 116.0, "LDA": 37.5, "one-shot HSE06": 166.8}, "its_own_crystal's_part_of_that_meV_per_cation": {"r²SCAN+rVV10": 127.8, "r²SCAN": 147.5, "PBEsol": 134.8, "LDA": 114.6, "one-shot HSE06": 155.5}, "coverage": "8.25 × (NH3 taken up) per nm²", "energy_of_the_change_from_the_bare_film_eV": {"for": "each (NH3 taken up)", "r²SCAN+rVV10": -1.545, "r²SCAN": -1.388, "PBEsol": -1.339, "LDA": -1.652, "one-shot HSE06": -1.251, "methods_agree_on_the_sign": "yes"}}, "r²SCAN+rVV10_stress": {"about": "The film's stress beyond its crystal's, as the mean of its two faces. It's positive where a face would shrink, and x is along the cell's first axis.", "excess_stress_N_per_m": {"xx": -2.24, "yy": -0.63, "xy": -0.02}}, "levels_eV": {"the_top's_vacuum_over_the_bottom's": {"r²SCAN+rVV10": 0.01, "r²SCAN": 0.01, "PBEsol": 0.01, "LDA": 0.01}, "about_the_edges": "Against the vacuum beside each face. The film's own edges are its last filled and first empty levels, wherever in the film they lie.", "the_film's_own_edges": {"r²SCAN+rVV10": {"top": {"ionisation_energy": 5.25, "electron_affinity": 0.82}, "bottom": {"ionisation_energy": 5.25, "electron_affinity": 0.82}, "gap": 4.43}, "one-shot HSE06": {"top": {"ionisation_energy": 5.97, "electron_affinity": 0.75}, "bottom": {"ionisation_energy": 5.97, "electron_affinity": 0.75}, "gap": 5.22}}}, "r²SCAN+rVV10_structure": {"about": "Coordinations are Hoppe's effective ones, with their weighted bond lengths. An anion's charge is Bader's, with its hydrogens'. A face's anions are those down to 1.2 Å under its outer layer of cations.", "space_group_within_0.05_A": "P2_1", "its_cut_leaves_two_like_faces": true, "the_crystal": {"coordination": 6.8, "bond_A": 2.143, "bader_charge_e": 2.67, "anions": ["8 O on 4 cations at 2.21 Å, -1.34 e"]}, "layers_of_cations_from_the_top": {"coordination": [6.4, 6.7, 6.8, 6.8, 6.8, 6.8, 6.7, 6.4], "bond_A": [2.115, 2.132, 2.125, 2.129, 2.129, 2.125, 2.132, 2.115], "bader_charge_e": [2.62, 2.65, 2.66, 2.66, 2.66, 2.66, 2.65, 2.62]}, "spacings_between_them_A": [1.484, 2.09, 1.552, 2.064, 1.552, 2.09, 1.484], "their_changes_from_the_crystal's_percent": [-17.7, 15.9, -13.9, 14.5, -13.9, 15.9, -17.7], "each_face's_anions_and_any_foreign_ones_inside": {"top": ["1 NH2 on 2 cations at 2.29 Å, -0.62 e", "1 NH3 on 0 cations, -0.00 e", "1 NH3 on 1 cation at 2.32 Å, +0.06 e", "4 O on 3 cations at 2.10 Å, -1.31 e", "1 OH on 1 cation at 2.05 Å, -0.71 e"], "bottom": ["1 NH2 on 2 cations at 2.29 Å, -0.62 e", "1 NH3 on 0 cations, -0.00 e", "1 NH3 on 1 cation at 2.32 Å, +0.06 e", "4 O on 3 cations at 2.10 Å, -1.31 e", "1 OH on 1 cation at 2.05 Å, -0.71 e"]}, "cell_A": [[5.042, 0.0, 0.0], [0.0, 7.212, 0.0], [0.0, 0.0, 33.8]], "fractional_positions": {"H": "0.5424 0.1131 0.7922; 0.2879 0.1771 0.7655; 0.0927 0.8585 0.7613; 0.7664 0.8326 0.7605; 0.8574 0.3267 0.7596; 0.9608 0.6510 0.7513; 0.5435 0.0893 0.7434; 0.3990 0.6082 0.7168; 0.4674 0.8265 0.7114; 0.9681 0.5536 0.2885; 0.8992 0.7719 0.2832; 0.0442 0.2905 0.2566; 0.4617 0.7285 0.2487; 0.3581 0.0528 0.2403; 0.2672 0.5471 0.2394; 0.5935 0.5210 0.2387; 0.7887 0.2027 0.2345; 0.0432 0.2668 0.2078", "N": "0.4301 0.0773 0.7685; 0.9387 0.7918 0.7475; 0.3812 0.7164 0.6977; 0.8818 0.6637 0.3023; 0.4396 0.5878 0.2524; 0.9308 0.3026 0.2315", "O": "0.9925 0.3784 0.7429; 0.7464 0.0826 0.6928; 0.2344 0.0743 0.6855; 0.8672 0.5768 0.6698; 0.3624 0.3765 0.6580; 0.7471 0.8697 0.6293; 0.2484 0.8424 0.6288; 0.8454 0.2557 0.6279; 0.7533 0.5709 0.5863; 0.3563 0.1758 0.5861; 0.2543 0.5509 0.5831; 0.8634 0.0541 0.5595; 0.3657 0.8475 0.5474; 0.7497 0.3481 0.5237; 0.8673 0.7224 0.5218; 0.2496 0.3325 0.5206; 0.7498 0.0476 0.4794; 0.3674 0.6575 0.4782; 0.2498 0.0318 0.4762; 0.8660 0.5325 0.4525; 0.3634 0.3258 0.4403; 0.7546 0.8291 0.4168; 0.8563 0.2042 0.4139; 0.2535 0.8090 0.4137; 0.3455 0.1239 0.3721; 0.7489 0.5376 0.3712; 0.2476 0.5103 0.3707; 0.8628 0.0035 0.3419; 0.3676 0.8031 0.3301; 0.7349 0.3056 0.3145; 0.2469 0.2976 0.3072; 0.4931 0.0015 0.2571", "Hf": "0.9983 0.3107 0.6838; 0.9896 0.8505 0.6804; 0.4993 0.0988 0.6405; 0.5092 0.6148 0.6359; 0.0036 0.8051 0.5785; 0.0000 0.3231 0.5743; 0.5011 0.5795 0.5322; 0.5001 0.0971 0.5288; 0.0002 0.2829 0.4712; 0.0011 0.8005 0.4677; 0.5003 0.0568 0.4256; 0.5038 0.5749 0.4214; 0.0096 0.7652 0.3640; 0.9995 0.2812 0.3594; 0.4902 0.5294 0.3195; 0.4986 0.0692 0.3161"}}, "notes_on_the_results": {"doubts": ["This film has left the phase that it was cut from, so its values are those of the lowest form that was found, and its energy for each area isn't that phase's surface energy. ", "The bare film that its change counts from is only metastable, 0.30 J/m² over one that has left the phase, in r²SCAN+rVV10.", "Some of its molecules are on no cation, and can turn at little cost, so its levels and the vacuum's step are those of just one of many nearly tied arrangements."]}, "run_times": ["a crystal's r²SCAN+rVV10 relaxation in VASP, with steps from PET-MAD, 6 runs (12 atoms): 264 to 519 s each on 8 vCPUs (AMD EPYC).", "a search of the faces with the learned potential PET-MAD, 5 runs (48 to 72 atoms): 199 to 1,052 s each on 16 vCPUs (AMD EPYC, Intel Xeon).", "a film's r²SCAN+rVV10 relaxation in VASP, with steps from PET-MAD, 23 runs (48 to 72 atoms): 359 to 2,194 s each on 16 vCPUs (AMD EPYC, Intel Xeon).", "relaxations with the learned potential PET-MAD, 5 runs (48 to 72 atoms): 55 to 169 s each on 8 vCPUs (AMD EPYC, Intel Xeon).", "a film's single points in VASP, in r²SCAN+rVV10, r²SCAN, PBEsol and the LDA, with Bader's charges by critic2, 2 runs (48 to 72 atoms): 530 to 1,195 s each on 16 vCPUs (AMD EPYC).", "a film's one-shot HSE06 single point in VASP, after one in r²SCAN+rVV10, 2 runs (48 to 72 atoms): 748 to 1,292 s each on 16 vCPUs (AMD EPYC).", "a crystal's single points in VASP, in r²SCAN+rVV10, r²SCAN, PBEsol and the LDA, with Bader's charges by critic2, 2 runs (12 atoms): 172 to 288 s each on 8 vCPUs (AMD EPYC, Intel Xeon).", "a crystal's one-shot HSE06 single point in VASP, after one in r²SCAN+rVV10, 3 runs (12 atoms): 135 to 157 s each on 8 vCPUs (AMD EPYC).", "a crystal's r²SCAN+rVV10 relaxation in VASP, with steps from PET-MAD, 3 runs (12 to 24 atoms): 415 to 482 s each on 16 vCPUs (AMD EPYC).", "a crystal's single points in VASP, in r²SCAN+rVV10, r²SCAN, PBEsol and the LDA, with Bader's charges by critic2 (12 atoms): 176 s on 16 vCPUs (AMD EPYC).", "a film's HSE06 single point in VASP, after one in r²SCAN+rVV10 (48 atoms): 4,043 s on 32 vCPUs (AMD EPYC).", "a crystal's HSE06 single point in VASP, after one in r²SCAN+rVV10 (12 atoms): 984 s on 32 vCPUs (AMD EPYC).", "a molecule's r²SCAN+rVV10 relaxation in VASP, and its single points in the other functionals (4 atoms): 344 s on 16 vCPUs (Intel Xeon)."]}